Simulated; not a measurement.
{"formula": "La13Ga2", "space_group": "P-1", "property": "orbital make-up of the electronic states", "method": {"name": "r²SCAN, with Löwdin's projections of the states", "program": "our DFT code", "known_error": "In our tests on 61 crystals, our DFT code and VASP agreed within 0.05 eV on a centre and 1 point on a share nine times in ten, but another choice of orbitals often changes a share by 10 to 60% of itself, and typically moves a centre by 0.1 eV, or by 0.3 for an early metal's d and 0.7 for a metal's p."}, "notes": ["Our DFT code projects the states on free atoms' orbitals, made orthogonal by Löwdin's method, and our own script averages over energy, so counts and shares are approximate."], "caution": "The crystal's structure or ground state is in some doubt; see the notes after the results.", "structure": {"cell": {"a": 6.657, "b": 8.845, "c": 9.843, "alpha": 67.85, "beta": 77.18, "gamma": 81.08}, "sites": [["La", "1a", 0, 0, 0], ["La", "2i", 0.0527, 0.4312, 0.7087], ["La", "2i", 0.2134, 0.1689, 0.2432], ["La", "2i", 0.2516, 0.5979, 0.948], ["La", "2i", 0.2656, 0.973, 0.6395], ["La", "2i", 0.4551, 0.357, 0.4368], ["La", "2i", 0.4651, 0.7885, 0.1602], ["Ga", "2i", 0.1086, 0.7784, 0.4481]], "relaxed_in": "r²SCAN", "starting_structure": "a calculated one from the Alexandria database"}, "values": {"filled_shells": null, "shares_at_the_fermi_level_percent": null}, "ground_state": {"method": "r²SCAN", "program": "our DFT code", "energy_above_hull_meV_per_atom": 44, "magnetic_order": "ferrimagnetic", "kind_of_order_is_decided_in_this_method": false}, "notes_on_the_results": {"notes": ["A run for this analysis departs from the ground state's: a moment differs by 0.29 μB. So one of the two isn't converged, or they are in different states. For that reason its figures, which follow, don't count as the crystal's values. Filled states per atom, of the shells that this analysis covers, with their centre, and in brackets their mean energies around the 10% and the 90% mark: La 5d, 2.3 electrons at −0.98 eV (−2.28 to −0.20); La 4f, 0.1 electrons at −0.63 eV (−1.62 to −0.09); Ga 4s, 1.2 electrons at −5.90 eV (−6.08 to −5.11); Ga 4p, 2.0 electrons at −1.47 eV (−2.12 to −0.42). Energies are from the Fermi level, and states are counted down to −12 eV, or −17 for La 5d, Ga 4s and Ga 4p. A shell may have gaps between its marks, and a little weight in a distant band can pull either one far out. The d shell of La is wide enough to take in part of its neighbours' states, so its count can be too high. The f shell of La is empty in the free atom, so what is counted in it is mixed in from other states, and depends much on the projection.", "A run for this analysis departs from the ground state's: a moment differs by 0.29 μB. So one of the two isn't converged, or they are in different states. For that reason its figures, which follow, don't count as the crystal's values. States at the Fermi level, per eV and per atom of each element: La 5d 1.027, La 4f 0.121, Ga 4s 0.034 and Ga 4p 0.408. So the states there are 76% La 5d, 9% La 4f, 5% Ga 4p and 10% in other orbitals. The d shell of La is wide enough to take in part of its neighbours' states, so its share can be too high. The f shell of La is empty in the free atom, so its share depends much on the projection. All the states, of both spins, per eV and atom: 1.176 at the Fermi level. Below it they average 1.327 over 0.3 eV and 1.293 over 1.5 eV, and above it 1.313 and 1.667. Within 1.5 eV of the Fermi level, and averaged over about 0.1 eV, that density is highest (2.50) at the upper end of that range. It is lowest (1.18) at the Fermi level.", "The remaining notes are on the crystal's structure and ground state.", "The magnetic order is undecided, since a rougher run with opposed spins, which are slight within the atomic spheres, ended near or below parallel spins and wasn't followed up. DFT often gives a metal weak moments that the real one lacks, so this one's may not be real."]}, "run_times": {"this_property": ["Our DFT code, r²SCAN single point with density of states (15 atoms, 120 k-points, 640-point k-mesh for the density of states, spin-polarised): 21 min on 32 vCPUs (AMD EPYC).", "Our DFT code, r²SCAN single point with density of states, 2 runs (15 atoms, 378 k-points, 640-point k-mesh for the density of states, spin-polarised): 45 to 57 min each on 16 vCPUs (AMD EPYC).", "Together these used 39 vCPU-hours."]}}